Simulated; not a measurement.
{"formula": "Fe3Ge4", "space_group": "C2/m", "property": "surface energy and work function", "of": {"face": "(3 1 -2)", "termination": "Ge, with Fe at 0.10 Å beneath it as cut"}, "method": {"name": "r²SCAN on a slab", "program": "dft", "known_error": "In our r²SCAN tests on four faces of Fe and Ni, work functions were 0.25 to 1.0 eV too low, and Fe's mean surface energy matched measurement; other magnets' are untested."}, "notes": ["The slab was started in the crystal's magnetic order, and no other was tried at the face.", "The surface stress is rough: in our test on one face of a metal, it went from 0.8 to 1.9 N/m with the mesh and the thickness.", "The moments are sizes, for each element's outermost atoms, however deep those lie. Each is within a sphere whose radius is about 0.4 of its atom's shortest bond, so a change in that bond at the face changes the value by that alone.", "The cut breaks 22.7 Fe–Ge (2.40 to 2.63 Å), 3.8 Ge–Ge (2.50 to 2.74 Å) and 1.9 Fe–Fe (2.41 Å) bonds per nm², for the two new faces together.", "The slab is bare and stoichiometric. A learned potential (PET-OMat) chose its cut and starting positions, from which r²SCAN relaxed it. A reconstruction may have been missed, and no other thickness was tried.", "The remaining notes are on the crystal's structure and ground state.", "r²SCAN puts the magnetic metals Cr, Fe and Co too low in energy beside many of their compounds, so one that has been made can seem unstable, most of all where that element is among its competing phases.", "r²SCAN can give a metal moments that are too large, or that the real one lacks, and can choose the wrong order."], "caution": "Some of these results are doubtful; see the notes after them.", "structure": {"cell": {"a": 11.506, "b": 3.838, "c": 4.908, "beta": 105.96}, "sites": [["Fe", "2a", 0, 0, 0], ["Fe", "4i", 0.2091, 0, 0.3562], ["Ge", "4i", 0.1786, 0, 0.8362], ["Ge", "4i", 0.4388, 0, 0.675]], "relaxed_in": "r²SCAN", "starting_structure": "a guess, made by putting other elements into a known structure and scaling its cell", "slab": {"atoms": 84, "thickness_A": 11.8, "surface_cell": {"a": 6.73, "b": 15.91, "gamma": 99.0}}}, "values": {"surface_energy_J_per_m2": 1.32, "work_function_eV": 4.47, "tensile_surface_stress_averaged_over_directions_N_per_m": 0.2, "outer_atoms_move_out_from_slab_middle_A": {"Ge": -0.01}, "moment_within_spheres_of_topmost_atoms_μB": {"Fe": 2.78}, "their_moment_within_spheres_in_the_crystal_μB": {"Fe": 2.45}}, "ground_state": {"method": "r²SCAN", "program": "dft", "energy_above_hull_meV_per_atom": 89, "magnetic_order": "antiferromagnetic"}, "notes_on_the_results": {"notes": ["Relaxing moves Ge atoms by up to 1.1 Å, so the values are of a face that has rearranged, and may no longer end as it was cut."]}, "run_times": {"this_property": ["The learned potential PET-OMat, first guess at the structure, which DFT may not use (14 atoms): 7 s on 4 vCPUs (AMD EPYC).", "The learned potential PET-OMat, screening and relaxations of candidate slabs, 3 runs (at most 96 atoms): from 31 s (1 face) to 5.3 min (17 faces) on 16 vCPUs (AMD EPYC), summing to 7.0 min.", "r²SCAN relaxation in a fixed cell, 3 runs (spin-polarised, cell with vacuum): from 3.8 min (28 atoms, 60 k-points, 6 steps) to 7.2 min (84 atoms, 18 k-points, 6 steps) on 16 vCPUs (Intel Xeon), summing to 15 min.", "r²SCAN single point, 6 runs (spin-polarised): from 90 s (14 atoms, 1,080 k-points) to 7.8 min (84 atoms, 36 k-points, cell with vacuum) on 16 vCPUs (Intel Xeon), summing to 26 min.", "Together these used 13 vCPU-hours.", "These runs were for 3 cuts of its faces together."]}}